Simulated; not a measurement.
{"formula": "PH4I", "space_group": "P4/nmm", "property": "spin–orbit splittings at the band edges", "method": {"name": "r²SCAN with spin–orbit coupling", "program": "dft", "known_error": "In our tests on 11 semiconductors with no atom heavier than tellurium, r²SCAN's split-off energies were typically 5% under the measured ones (in Carrier and Wei, arXiv:cond-mat/0403409), while its gaps are usually too narrow, and its spin splittings have had only one test against measurement (Sakano et al., arXiv:1205.3005)."}, "notes": ["The bands, and so the gap, were made self-consistent with spin–orbit coupling, with no atom moved.", "The crystal has an inversion, which with time reversal keeps every level twofold, so no band's spins are split.", "The remaining notes are on the crystal's structure and ground state.", "In a crystal of molecules, the gap in r²SCAN+rVV10 was typically 35 to 45% narrower than by G₀W₀ in our tests.", "With spin–orbit coupling a gap in r²SCAN+rVV10 is usually too narrow, so it needn't be nearer the real one than the gap without."], "caution": "Some of these results are doubtful; see the notes after them.", "structure": {"origin_choice": 2, "cell": {"a": 6.248, "c": 4.628}, "sites": [["P", "2a", 0.75, 0.25, 0], ["H", "8i", 0.25, 0.5674, 0.178], ["I", "2c", 0.25, 0.25, 0.6089]], "relaxed_in": "r²SCAN+rVV10", "starting_structure": "a calculated one from the Materials Project"}, "values": {"r²SCAN_gap_without_the_coupling_eV": 4.26, "r²SCAN_gap_with_the_coupling_eV": 3.95, "valence_top_at": "Γ", "conduction_bottom_at": "A", "valence_spin_splitting_meV": 0, "valence_spin_splitting_coefficient_α_eV_Å": 0, "conduction_spin_splitting_meV": 0, "conduction_spin_splitting_coefficient_α_eV_Å": 0}, "ground_state": {"method": "r²SCAN+rVV10", "program": "dft", "energy_above_hull_meV_per_atom": 0, "magnetic_order": "none"}, "notes_on_the_results": {"notes": ["Without the coupling, the valence edge at Γ has three levels within 110 meV. With it, the second pair of levels there lies 70 meV lower than the first, and the third 455 meV lower. The closest fit to one threefold level has a split-off energy of 409 meV. That doesn't count as a value, since without the coupling another level lies only 297 meV beyond them, and may be among those pairs.", "Without the coupling, the conduction edge isn't a threefold level that lies clear of the other bands, so it gets no split-off energy."]}, "run_times": {"this_property": ["r²SCAN single point, 2 runs (12 atoms): 6 s (48 k-points) and 8 s (200 k-points) on 4 vCPUs (AMD EPYC).", "r²SCAN single point with band energies, 2 runs (12 atoms, 48 k-points): 6 s (bands at 18 k-points) and 9 s (bands at 60 k-points) on 4 vCPUs (AMD EPYC).", "r²SCAN+SOC single point with band energies (12 atoms, 48 k-points, with a search for the band edges over many further k-points): 8 s on 16 vCPUs (AMD EPYC).", "Together these used 4.1 vCPU-minutes."]}}